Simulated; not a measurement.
{"formula": "CsCdBrCl2", "space_group": "P4/mmm", "property": "spin–orbit splittings at the band edges", "method": {"name": "r²SCAN with spin–orbit coupling", "program": "dft", "known_error": "In our tests on 11 semiconductors with no atom heavier than tellurium, r²SCAN's split-off energies were typically 5% under the measured ones (in Carrier and Wei, arXiv:cond-mat/0403409), while its gaps are usually too narrow, and its spin splittings have had only one test against measurement (Sakano et al., arXiv:1205.3005)."}, "notes": ["The bands, and so the gap, were made self-consistent with spin–orbit coupling, with no atom moved.", "The crystal has an inversion, which with time reversal keeps every level twofold, so no band's spins are split.", "The remaining notes are on the crystal's structure and ground state.", "The gap of a halide in r²SCAN+rVV10 is typically 25 to 35% too narrow, by our tests."], "values": {"r²SCAN_gap_without_the_coupling_eV": 2.04, "r²SCAN_gap_with_the_coupling_eV": 1.99, "valence_top_at": "A", "conduction_bottom_at": "Γ", "valence_spin_splitting_meV": 0, "valence_spin_splitting_coefficient_α_eV_Å": 0, "conduction_spin_splitting_meV": 0, "conduction_spin_splitting_coefficient_α_eV_Å": 0}, "structure": {"cell": {"a": 5.237, "c": 5.468}, "sites": [["Cs", "1a", 0, 0, 0], ["Cd", "1d", 0.5, 0.5, 0.5], ["Br", "1c", 0.5, 0.5, 0], ["Cl", "2e", 0, 0.5, 0.5]], "relaxed_in": "r²SCAN+rVV10", "starting_structure": "a calculated one from the Alexandria database"}, "ground_state": {"method": "r²SCAN+rVV10", "program": "dft", "energy_above_hull_meV_per_atom": 12, "magnetic_order": "none"}, "notes_on_the_results": {"notes": ["Without the coupling, the valence edge at A has three levels within 202 meV. With it, the second pair of levels there lies 151 meV lower than the first, and the third 312 meV lower. The closest fit to one threefold level has a split-off energy of 190 meV. That doesn't count as a value, since without the coupling another level lies only 52 meV beyond them, and may be among those pairs.", "Without the coupling, the conduction edge isn't a threefold level that lies clear of the other bands, so it gets no split-off energy."]}, "run_times": {"this_property": ["r²SCAN single point, 2 runs (5 atoms): 6 s (54 k-points) and 8 s (250 k-points) on 4 vCPUs (Intel Xeon).", "r²SCAN single point with band energies, 2 runs (5 atoms, 54 k-points): 6 s (bands at 13 k-points) and 8 s (bands at 58 k-points) on 4 vCPUs (Intel Xeon).", "r²SCAN+SOC single point with band energies (5 atoms, 54 k-points, with a search for the band edges over many further k-points): 6 s on 16 vCPUs (Intel Xeon).", "Together these used 3.5 vCPU-minutes."]}}